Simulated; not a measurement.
{"series": "Competing phases: rutile TiO₂ with n times 1 Sc for Ti and 1 Ta for Ti, in the lowest arrangement found, stress-free", "what_changes": "the share", "about": "These values are gathered from the members' own records, and the series may have further members that aren't given here. A pair of members is compared in the methods that have both. The methods disagree on it if two put it in opposite orders, each by more than any stated margin, and it's otherwise too close to tell if one is within that margin. Signs are counted likewise. A percentage is null where the mean size is within the margin. Agreement between methods doesn't show that they're right.", "quantities": [{"quantity": "the anatase phase's energy over the rutile one's, in meV per formula unit", "methods_and_checks": [{"for": ["n = 0"], "about": "DFT in VASP at 0 K, in small ordered cells, from structures that the learned potential PET-MAD proposed. Each functional has its own relaxations, but for HSE06, which is on the r²SCAN+rVV10 structures. Of the checks against measurements that bear on such cells, r²SCAN+rVV10 passed none and missed 1, as the members' records say. Every method here puts undoped anatase, brookite and α-PbO₂-type TiO₂ below rutile, though all three are measured to lie above it."}, {"for": ["n = 1 in 16 formula units, Ti₁₄ScTaO₃₂", "n = 1 in 8 formula units, Ti₆ScTaO₁₆", "n = 2 in 8 formula units, Ti₄Sc₂Ta₂O₁₆", "n = 4 in 8 formula units, Sc₄Ta₄O₁₆"], "about": "DFT in VASP at 0 K, in small ordered cells, from structures that the learned potential PET-MAD proposed. Each functional has its own relaxations, but for HSE06, which is on the r²SCAN+rVV10 structures. Of the checks against measurements that bear on such cells, r²SCAN+rVV10 passed none and missed 1, as the members' records say. A doped cell is one arrangement in one shape of cell, either of which can decide the sign of a change. Every method here puts undoped anatase, brookite and α-PbO₂-type TiO₂ below rutile, though all three are measured to lie above it."}], "members": [{"member": "n = 0", "r²SCAN+rVV10": -4.3, "PBEsol": -62.8, "LDA": -34.6, "HSE06": -91.3}, {"member": "n = 1 in 16 formula units, Ti₁₄ScTaO₃₂", "r²SCAN+rVV10": 4.0, "PBEsol": -56.0, "LDA": -27.8, "HSE06": -87.0}, {"member": "n = 1 in 8 formula units, Ti₆ScTaO₁₆", "note": "As the cell repeats, its added Sc and Ta atoms form endless rows of sites under 4.7 Å apart.", "r²SCAN+rVV10": -1.6, "PBEsol": -61.1, "LDA": -34.8, "HSE06": -88.9}, {"member": "n = 2 in 8 formula units, Ti₄Sc₂Ta₂O₁₆", "note": "As the cell repeats, its added Sc and Ta atoms form an endless network of sites under 4.7 Å apart.", "r²SCAN+rVV10": 9.9, "PBEsol": -53.8, "LDA": -25.8, "HSE06": -81.3}, {"member": "n = 4 in 8 formula units, Sc₄Ta₄O₁₆", "note": "As the cell repeats, its added Sc and Ta atoms form an endless network of sites under 4.7 Å apart.", "r²SCAN+rVV10": 43.3, "PBEsol": -26.6, "LDA": 5.9, "HSE06": -57.6}], "agreement": {"margin": 1.5, "all methods": {"on_each_member's_sign": {"agree": 2, "disagree": 3}, "on_each_pair's_order": {"agree": 9, "disagree": 0, "too_close_to_tell": 1}}, "PBEsol against r²SCAN+rVV10": {"on_each_member's_sign": {"agree": 2, "disagree": 3}, "on_each_pair's_order": {"agree": 10, "disagree": 0}, "mean_difference": -62.3, "mean_absolute_difference_as_percent_of_the_mean_size": 493.8, "mean_absolute_difference_in_changes_between_members_as_percent_of_their_mean_size": 25.3}, "LDA against r²SCAN+rVV10": {"on_each_member's_sign": {"agree": 3, "disagree": 2}, "on_each_pair's_order": {"agree": 9, "disagree": 0, "too_close_to_tell": 1}, "mean_difference": -33.7, "mean_absolute_difference_as_percent_of_the_mean_size": 266.9, "mean_absolute_difference_in_changes_between_members_as_percent_of_their_mean_size": 17.0}, "HSE06 against r²SCAN+rVV10": {"on_each_member's_sign": {"agree": 2, "disagree": 3}, "on_each_pair's_order": {"agree": 10, "disagree": 0}, "mean_difference": -91.5, "mean_absolute_difference_as_percent_of_the_mean_size": 724.9, "mean_absolute_difference_in_changes_between_members_as_percent_of_their_mean_size": 29.7}}}, {"quantity": "the α-PbO₂-type phase's energy over the rutile one's, in meV per formula unit", "methods_and_checks": [{"for": ["n = 0"], "about": "DFT in VASP at 0 K, in small ordered cells, from structures that the learned potential PET-MAD proposed. Each functional has its own relaxations, but for HSE06, which is on the r²SCAN+rVV10 structures. Of the checks against measurements that bear on such cells, r²SCAN+rVV10 passed none and missed 1, as the members' records say. Every method here puts undoped anatase, brookite and α-PbO₂-type TiO₂ below rutile, though all three are measured to lie above it."}, {"for": ["n = 1 in 16 formula units, Ti₁₄ScTaO₃₂", "n = 1 in 8 formula units, Ti₆ScTaO₁₆", "n = 2 in 8 formula units, Ti₄Sc₂Ta₂O₁₆", "n = 4 in 8 formula units, Sc₄Ta₄O₁₆"], "about": "DFT in VASP at 0 K, in small ordered cells, from structures that the learned potential PET-MAD proposed. Each functional has its own relaxations, but for HSE06, which is on the r²SCAN+rVV10 structures. Of the checks against measurements that bear on such cells, r²SCAN+rVV10 passed none and missed 1, as the members' records say. A doped cell is one arrangement in one shape of cell, either of which can decide the sign of a change. Every method here puts undoped anatase, brookite and α-PbO₂-type TiO₂ below rutile, though all three are measured to lie above it."}], "members": [{"member": "n = 0", "r²SCAN+rVV10": -26.6, "PBEsol": -22.4, "LDA": -28.5, "HSE06": -6.2}, {"member": "n = 1 in 16 formula units, Ti₁₄ScTaO₃₂", "r²SCAN+rVV10": -29.5, "PBEsol": -24.9, "LDA": -32.0, "HSE06": -12.5}, {"member": "n = 1 in 8 formula units, Ti₆ScTaO₁₆", "note": "As the cell repeats, its added Sc and Ta atoms form endless rows of sites under 4.7 Å apart.", "r²SCAN+rVV10": -33.6, "PBEsol": -27.1, "LDA": -36.3, "HSE06": -14.8}, {"member": "n = 2 in 8 formula units, Ti₄Sc₂Ta₂O₁₆", "note": "As the cell repeats, its added Sc and Ta atoms form an endless network of sites under 4.7 Å apart.", "r²SCAN+rVV10": -69.4, "PBEsol": -59.9, "LDA": -69.3, "HSE06": -53.3}, {"member": "n = 4 in 8 formula units, Sc₄Ta₄O₁₆", "note": "As the cell repeats, its added Sc and Ta atoms form an endless network of sites under 4.7 Å apart.", "r²SCAN+rVV10": -59.9, "PBEsol": -49.2, "LDA": -54.1, "HSE06": -51.1}], "agreement": {"margin": 1.5, "all methods": {"on_each_member's_sign": {"agree": 5, "disagree": 0}, "on_each_pair's_order": {"agree": 10, "disagree": 0}}, "PBEsol against r²SCAN+rVV10": {"on_each_member's_sign": {"agree": 5, "disagree": 0}, "on_each_pair's_order": {"agree": 10, "disagree": 0}, "mean_difference": 7.1, "mean_absolute_difference_as_percent_of_the_mean_size": 16.2, "mean_absolute_difference_in_changes_between_members_as_percent_of_their_mean_size": 15.4}, "LDA against r²SCAN+rVV10": {"on_each_member's_sign": {"agree": 5, "disagree": 0}, "on_each_pair's_order": {"agree": 10, "disagree": 0}, "mean_difference": -0.24, "mean_absolute_difference_as_percent_of_the_mean_size": 5.9, "mean_absolute_difference_in_changes_between_members_as_percent_of_their_mean_size": 16.9}, "HSE06 against r²SCAN+rVV10": {"on_each_member's_sign": {"agree": 5, "disagree": 0}, "on_each_pair's_order": {"agree": 10, "disagree": 0}, "mean_difference": 16.2, "mean_absolute_difference_as_percent_of_the_mean_size": 37.0, "mean_absolute_difference_in_changes_between_members_as_percent_of_their_mean_size": 22.3}}}]}